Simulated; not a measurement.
{"formula": "CaMgPtIn", "space_group": "Amm2", "property": "Bader charges", "method": {"name": "r²SCAN, with Bader's analysis of the density", "program": "our DFT code", "known_error": "In our tests on over 100 crystals, our DFT code's and VASP's mean charges of an element differed by 0.01 e in the median, and by about 0.3 e at most, in perchlorates, where our DFT code's match a calculation with all the electrons."}, "notes": ["Sites are numbered by element in the order of the structure's list, and are given only where an element's atoms differ by 0.05 e or more.", "A Bader charge is not an oxidation state: in a salt it's usually smaller, and in an alloy it also counts how the atoms share the space.", "Our own script averages the atoms' charges, and gives any maximum of the density on a bond between two like atoms of a non-metal or metalloid to those atoms.", "Electrons between the atoms, as in an electride, count as an atom's unless the density has a maximum there.", "The values leave out spin–orbit coupling."], "structure": {"cell": {"a": 8.21, "b": 4.223, "c": 10.366}, "sites": [["Ca", "2a", 0, 0, 0], ["Ca", "2b", 0.5, 0, 0.124], ["Mg", "4c", 0.1945, 0, 0.7166], ["Pt", "2a", 0, 0, 0.283], ["Pt", "2b", 0.5, 0, 0.8371], ["In", "4c", 0.2985, 0, 0.4143]], "relaxed_in": "r²SCAN", "starting_structure": "a calculated one from the Open Quantum Materials Database"}, "values": {"mean_charges_e": {"Ca": 1.37, "Mg": 1.42, "Pt": -2.36, "In": -0.42}, "charges_of_unlike_sites_e": {"Pt1": -2.69, "Pt2": -2.04}, "mean_basin_volumes_Å3": {"Ca": 14.7, "Mg": 8.3, "Pt": 36.3, "In": 30.5}}, "ground_state": {"method": "r²SCAN", "program": "our DFT code", "energy_above_hull_meV_per_atom": 13, "magnetic_order": "none"}, "notes_on_the_results": {"notes": ["The remaining notes are on the crystal's structure and ground state.", "The crystal lies 13 meV per atom above another structure of this formula, one from OQMD in space group Cmc2_1."]}, "run_times": {"this_property": ["Our DFT code, r²SCAN single point with Bader charges (8 atoms, 480 k-points): 32 s on 4 vCPUs (AMD EPYC)."]}}